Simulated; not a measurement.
{"formula": "YbAs", "space_group": "Fm-3m", "property": "the elastic constants, and the bulk, shear and Young's moduli", "method": {"name": "small strains, starting from the crystal as relaxed in LDA", "program": "our DFT code", "run_in": "LDA", "as_run": ["Our DFT code strained the relaxed crystal, in LDA."], "in_general": "The cell is strained slightly along each independent direction, its atoms are relaxed, and the elastic constants are read from the stresses, in the ground state's own method and magnetic order. The moduli are Hill's means for a dense polycrystal at 0 K. They say how a perfect crystal gives at first, and nothing of when it yields or breaks. Our DFT code, VASP or ABINIT gives the forces and stresses, and our own scripts fit the constants to them. Outside our DFT code they also relax the atoms, and they correct VASP's stress for its cutoff."}, "notes": ["Our DFT code strained the relaxed crystal, in LDA."], "caution": "Some of these results are doubtful; see the notes after them.", "values": {"bulk_modulus_in_GPa": 71, "shear_modulus_in_GPa": 37, "Young's_modulus_in_GPa": 94}, "structure": {"cell": {"a": 5.623}, "sites": [["Yb", "4a", 0, 0, 0], ["As", "4b", 0.5, 0.5, 0.5]], "relaxed_in": "LDA", "starting_structure": "a measured one from the Crystallography Open Database"}, "notes_on_the_results": {"notes": ["Elastic constants in GPa (atoms relaxed under strains of about 2%): C₁₁ = 185, C₁₂ = 14.5, C₄₄ = 19.3.", "A polycrystal, by Hill's mean: bulk modulus 71.4 GPa, shear modulus 36.8 GPa, Young's modulus 94.3 GPa, Poisson's ratio 0.28. The crystal is so anisotropic that the mean is only a rough guide, since Reuss's and Voigt's bounds put the shear modulus between 28.0 and 45.7 GPa."]}, "run_times": {"this_calculation": ["Our DFT code, LDA relaxation in a fixed cell for the elastic constants, 2 runs (2 atoms, 21×21×21 k-mesh, 1 step): 14 s each on 16 vCPUs (AMD EPYC)."]}}